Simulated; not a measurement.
{"formula": "Na2NiZr(P2O7)2", "space_group": "P1", "property": "magnetic ordering temperature, exchange couplings and magnons", "method": {"name": "r²SCAN+U (U = 2.4 eV on Ni) fit to collinear orders' energies, with a classical Monte Carlo", "program": "The DFT code and UppASD 6.0.2", "known_error": "On oxides and fluorides with a U it was mostly too low, and came within a quarter of the measured ordering temperature for 7 of 9 in our first test but only 1 of 11 in a second, where it gave 0.1 to 2 times the measured one, and it was far too high for a ferromagnetic iodide."}, "notes": ["The couplings are from the energies of collinear orders, with the relaxed crystal held. 14 runs were made, in cells of up to 44 atoms. The k-meshes have 18 to 24 points.", "The magnons are from linear spin-wave theory without anisotropy.", "The Curie–Weiss temperature is much rougher than an ordering temperature, and can have the wrong sign where couplings compete.", "A coupling's neighbours are the number of such pairs that an atom of its first site has, on average.", "With the same couplings, quantum spins S would have mean-field and Curie–Weiss temperatures (S + 1)/S times as large as these classical ones.", "With a U the couplings and magnons may still be too strong. Classical spins order too low, which can hide that in the temperature.", "The remaining notes are on the crystal's structure and ground state.", "In our tests on oxides of divalent Mn or Ni, the gap in r²SCAN with a U was mostly too narrow, by up to 1.8 eV.", "r²SCAN+U can choose the wrong magnetic order, or give one to a crystal that really has none."], "caution": "Some of these results are doubtful; see the notes after them.", "values": {"neel_temperature_K": 2.8, "mean_field_temperature_K": 6.7, "curie_weiss_temperature_K": -6.7, "model_keeps_the_order": true, "magnon_bandwidth_meV": 1.8, "fastest_magnon_speed_km_per_s": 1.5, "slowest_magnon_speed_km_per_s": 0.08, "mean_spins_with_what_they_induce_μB": {"Ni": 2.0}, "chief_couplings": [{"pair": "Ni–Ni", "distance_Å": 6.5, "neighbours": 2, "spins": "opposed", "J_meV": -0.19}, {"pair": "Ni–Ni", "distance_Å": 6.53, "neighbours": 2, "spins": "opposed", "J_meV": -0.68}, {"pair": "Ni–Ni", "distance_Å": 7.29, "neighbours": 2, "spins": "parallel", "J_meV": 0.0}, {"pair": "Ni–Ni", "distance_Å": 8.5, "neighbours": 2, "spins": "parallel", "J_meV": 0.0}]}, "structure": {"cell": {"a": 6.503, "b": 6.531, "c": 6.903, "alpha": 65.69, "beta": 85.26, "gamma": 81.44}, "sites": [["Na", "1a", 0, 0, 0], ["Na", "1a", 0.2907, 0.3927, 0.6876], ["Ni", "1a", 0.447, 0.6138, 0.0499], ["Zr", "1a", 0.7607, 0.7858, 0.6059], ["P", "1a", 0.242, 0.9383, 0.5735], ["P", "1a", 0.4827, 0.0662, 0.157], ["P", "1a", 0.717, 0.353, 0.4628], ["P", "1a", 0.9728, 0.4944, 0.0592], ["O", "1a", 0.0494, 0.3419, 0.9518], ["O", "1a", 0.077, 0.7949, 0.5624], ["O", "1a", 0.129, 0.6294, 0.0869], ["O", "1a", 0.1623, 0.0977, 0.6713], ["O", "1a", 0.309, 0.077, 0.3348], ["O", "1a", 0.4132, 0.9306, 0.0499], ["O", "1a", 0.4341, 0.7672, 0.6842], ["O", "1a", 0.5017, 0.3101, 0.0126], ["O", "1a", 0.5098, 0.4646, 0.3633], ["O", "1a", 0.6827, 0.9461, 0.2877], ["O", "1a", 0.7116, 0.1058, 0.6158], ["O", "1a", 0.7752, 0.6597, 0.946], ["O", "1a", 0.7942, 0.4839, 0.576], ["O", "1a", 0.8871, 0.3394, 0.2898]], "relaxed_in": "r²SCAN+U (U = 2.4 eV on Ni)", "starting_structure": "a calculated one from the Alexandria database"}, "ground_state": {"method": "r²SCAN+U", "program": "dft", "energy_above_hull_meV_per_atom": 23, "magnetic_order": "antiferromagnetic"}, "notes_on_the_results": {"notes": ["They are fitted to E = −Σ J e·e over pairs of unit vectors, so a positive J favours parallel spins. There are 6 couplings, out to 9.1 Å, which take in those of longer bonds. Of the couplings, 2 are too small to tell from none, and taken as none. The fit misses the energies by 0.00 meV per spin, where those energies span 1.7 meV per spin.", "All of one atom's couplings add up to: Ni +1.74 meV. In such a sum each counts as positive where it favours this order. In the model, parallel spins lie 1.7 meV per spin above this order, with the structure held.", "In the model this order is stable against every small turn, so no spiral, canting or other order lies lower.", "In one direction its order has next to no stiffness, since its layers or chains are hardly coupled or since couplings cancel, and a lone layer or chain of such spins never quite orders. So the Monte Carlo's figure is only an estimate: the temperature at which the order spreads across the finite sample that was simulated, or across one of its layers. Whether and where the real crystal orders would depend on its anisotropy and on quantum fluctuations, which are left out."]}, "run_times": {"this_property": ["r²SCAN+U single point, 14 runs (44 atoms, spin-polarised): from 20 s (18 k-points) to 86 s (24 k-points) on 16 vCPUs (Intel Xeon), summing to 9.6 min.", "UppASD, classical Heisenberg Monte Carlo temperature scan with the model's ground state and spin waves (2 spins and 8 couplings per cell, supercells of some thousands of spins): 30 s on 16 vCPUs (AMD EPYC).", "Together these used 2.7 vCPU-hours."]}}